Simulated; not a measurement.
{"film": "amorphous In–Ga–Zn oxide (In:Ga:Zn = 2:3:1)", "defect": "one added H", "method": "Plane-wave PAW DFT in VASP 6.6.1, with the potentials In_d, Ga_d_GW, Zn, O and H, at 450 eV, in a periodic amorphous cell of about 72 metal atoms, made self-consistent at the one k-point (¼, ¼, ¼). Each run begins with a rough one in PBEsol, which in a charged cell gives a BRMIX warning, as it starts from neutral atoms. Every run is a single point at a structure that r²SCAN relaxed in our DFT code, in a cell that a learned potential had quenched. A defect's structure is a minimum from a search about one site. It needn't be the lowest there, nor its charge the stable one. The cell has one defect for about 100 O, and a uniform background cancels any charge. Its O are matched to the perfect film's by the least movement, which also names any vacant site, and a distance from the defect is from the nearest of that site and its H. The O K edge is the absorption of X-rays by one O's 1s electron, in the dipole approximation, as the mean of three polarisations. The cell is made self-consistent, without spin, with a whole 1s electron or half of one taken from that O and from the cell, in the meta-GGA r²SCAN or LAK. With that density held, the empty levels are found at four special k-points. A line's energy is its level, plus the cost in total energy of the whole hole in the same functional, plus one constant for each method, which puts crystalline ZnO's highest peak at 537.6 eV, the median of seven published spectra, which span 1.1 eV. Lines are Gaussians, 1 eV wide at half height, and there are no vibrations or excitations of a second electron. Everything is for 528 to 548 eV. The edge is where the cross-section first reaches 0.25 Mb, the mean energy is weighted by it, and a peak is a maximum that stands out by 3% of the highest. An initial-state shift is the depth of r²SCAN's 1s level with no hole, less the mean in the perfect cell. For that, the levels of the half of the atoms that lie furthest from the defect are aligned with the perfect cell's. The O is the hydroxyl's, or at a vacancy the one within 4 Å whose level the vacancy changes most, up or down. It's compared with the O at the same site of the perfect film. A film's spectrum would be the mean over all its O. The initial-state shifts aren't corrected for the charged defect's periodic images or background. In, Ga and Zn count as bonded to O within 2.65, 2.35 and 2.5 Å, and to H within 2.45, 2.2 and 2.25, and H to O within 1.3.", "film's_making": "The film is modelled by 8 cubic, periodic and stoichiometric cells of 174 atoms, with no surface and no hydrogen of their own. A learned potential cooled each from a melt, at 10 K/ps from 1,900 to 700 K, at no pressure. r²SCAN relaxed the cells to zero pressure, though a cube keeps a shear stress of about 1 GPa, and aged them: it put a vacancy (neutral, and +2) or a proton at each O, or a hydride beside each metal atom, relaxed, undid that and relaxed again, and kept any form that was over 0.04 eV lower with no O–O or metal–metal bond. A wider search can still find lower ones. A sputtered or ALD film isn't made so, and its structure may differ.", "known_errors": "At three sites in r²SCAN with a whole hole, a 3×3×3 mesh in place of the four k-points changed the cross-section by 1% on average, and moved the edge and peaks by at most 0.1 eV, though a faint peak can come or go. No larger cell was tried, and no second code has repeated a spectrum.", "lab_check": "Six measured peaks of crystalline β-Ga₂O₃, In₂O₃ and Mg(OH)₂ were compared with our nearest ones. On the scale that we had fixed beforehand, from the highest peaks of ZnO and MgO, r²SCAN's with a whole hole were 1.0 eV off on average, or 30% of the peaks' spacing, which misses our bar of 15%. That matched different peaks of MgO, so after seeing the spectra we set the scale here on ZnO alone. On it the miss is 0.5 eV (15%) with a whole hole in either functional, which is no fresh test. Half a hole does as well on the oxides, but gives no separate first peak in the hydroxide. The heights weren't checked, and we found no measured spectrum of a film like these or of a defect.", "series": "O K edges: added H atoms in amorphous In–Ga–Zn oxide (In:Ga:Zn = 2:3:1)", "cell": {"name": "cell 8, site 119", "atoms_with_no_defect": "In24 Ga36 Zn12 O102", "side_Å": 12.92, "film's_density_g/cm³": 5.81}, "charge": "+1", "hydrogen_is": "a hydroxyl", "atoms_within_4_Å_of_the_defect_or_described_below,_by_their_numbers_in_this_cell,_xyz_in_Å": "H 174: 0.00 0.00 0.00; O 160: 0.97 -0.07 -0.01; O 148: -1.76 -0.22 0.77; Ga 50: 1.58 -1.46 1.09; Ga 41: -0.87 -0.20 2.44; In 6: 1.86 0.27 -1.94; O 167: -0.61 -2.64 0.05; O 80: 0.31 2.73 0.29; Ga 48: -2.19 -1.72 -0.46; O 155: 0.26 -1.69 2.37; O 72: -0.11 0.97 -2.80; O 144: 0.59 0.86 2.83; Ga 29: 1.32 2.11 1.71; O 106: -2.49 2.22 -0.59; Ga 42: -3.28 0.83 0.40; O 119: -1.88 -1.89 -2.28; Ga 47: -1.43 3.27 0.54; O 163: 3.55 -0.52 -0.79; O 113: 2.05 -1.82 -2.49; O 161: 2.31 -2.90 0.25; O 172: 3.08 1.88 1.25; O 117: 2.38 2.47 -1.70; O 82: 3.07 -0.95 2.12; Ga 38: -0.73 -3.34 1.85; In 11: -1.65 2.47 -2.56; In 20: -1.08 -0.68 -3.73; O 150: -3.85 -0.49 -0.78; O 170: -1.56 2.84 2.34", "O": "atom 160", "is": "a hydroxyl's O", "neighbours_(and_how_many_O_each_metal_has)": "Ga at 1.88 Å (4 O), In at 2.15 Å (6 O); H at 0.975 Å", "from_the_defect_Å": 0.98, "in_the_perfect_film": "Ga at 1.84 Å (4 O), Ga at 1.97 Å (5 O), In at 2.09 Å (6 O)", "moved_from_there_Å": 0.32, "initial-state_shift_in_r²SCAN_eV": 1.07, "of_which_the_change_from_the_perfect_film_eV": 1.05, "absorption_in_the_perfect_film": {"cross-section_in_Mb_at_every_0.5_eV_from_528_eV": {"r²SCAN, whole hole": "0.00 0.00 0.00 0.00 0.00 0.00 0.02 0.07 0.16 0.30 0.44 0.65 1.04 1.31 1.12 0.78 0.67 0.71 0.66 0.67 0.80 0.93 0.99 0.89 0.71 0.58 0.53 0.52 0.47 0.37 0.30 0.24 0.21 0.23 0.23 0.24 0.27 0.27 0.28 0.31 0.35", "r²SCAN, half a hole": "0.00 0.00 0.00 0.00 0.00 0.02 0.04 0.09 0.17 0.28 0.38 0.53 0.82 1.13 1.14 0.93 0.85 0.79 0.72 0.77 0.91 1.10 1.23 1.14 0.97 0.87 0.82 0.76 0.63 0.50 0.37 0.30 0.29 0.27 0.27 0.29 0.29 0.30 0.32 0.36 0.39", "LAK, whole hole": "0.00 0.00 0.00 0.00 0.00 0.01 0.03 0.08 0.17 0.29 0.42 0.64 1.02 1.29 1.10 0.77 0.66 0.69 0.66 0.66 0.76 0.89 0.95 0.86 0.68 0.57 0.52 0.50 0.45 0.36 0.30 0.24 0.22 0.23 0.24 0.26 0.27 0.26 0.26 0.30 0.34"}, "peaks_in_eV_(and_Mb)": {"r²SCAN, whole hole": "534.5 (1.31), 536.5 (0.71), 538.9 (0.99)", "r²SCAN, half a hole": "534.7 (1.18), 539.0 (1.23)", "LAK, whole hole": "534.5 (1.29), 539.0 (0.95)"}, "edge_eV": {"r²SCAN, whole hole": 532.34, "r²SCAN, half a hole": 532.37, "LAK, whole hole": 532.33}, "mean_energy_eV": {"r²SCAN, whole hole": 538.41, "r²SCAN, half a hole": 538.81, "LAK, whole hole": 538.41}}, "absorption_with_the_defect": {"cross-section_in_Mb_at_every_0.5_eV_from_528_eV": {"r²SCAN, whole hole": "0.00 0.00 0.00 0.00 0.00 0.00 0.00 0.00 0.00 0.01 0.02 0.07 0.17 0.35 0.66 1.11 1.41 1.33 1.25 1.16 1.08 1.07 1.06 1.06 0.99 0.86 0.68 0.47 0.38 0.40 0.42 0.39 0.35 0.31 0.28 0.27 0.27 0.27 0.27 0.27 0.28", "r²SCAN, half a hole": "0.00 0.00 0.00 0.00 0.00 0.00 0.00 0.00 0.00 0.02 0.04 0.08 0.15 0.24 0.39 0.65 0.95 1.06 0.94 0.87 0.93 1.02 1.21 1.52 1.60 1.46 1.08 0.72 0.63 0.65 0.62 0.55 0.48 0.41 0.37 0.34 0.34 0.33 0.31 0.32 0.33", "LAK, whole hole": "0.00 0.00 0.00 0.00 0.00 0.00 0.00 0.00 0.00 0.01 0.02 0.07 0.15 0.32 0.61 1.06 1.47 1.46 1.30 1.13 0.99 1.01 1.01 0.99 0.95 0.85 0.71 0.51 0.38 0.37 0.40 0.38 0.35 0.32 0.30 0.28 0.27 0.27 0.27 0.26 0.27"}, "peaks_in_eV_(and_Mb)": {"r²SCAN, whole hole": "536.1 (1.42)", "r²SCAN, half a hole": "536.4 (1.06), 539.9 (1.61)", "LAK, whole hole": "536.2 (1.52)"}, "edge_eV": {"r²SCAN, whole hole": 534.27, "r²SCAN, half a hole": 534.53, "LAK, whole hole": 534.33}, "mean_energy_eV": {"r²SCAN, whole hole": 539.27, "r²SCAN, half a hole": 540.06, "LAK, whole hole": 539.27}}, "change_from_the_perfect_film_eV": {"edge": {"r²SCAN, whole hole": 1.93, "r²SCAN, half a hole": 2.16, "LAK, whole hole": 2.0}, "mean energy": {"r²SCAN, whole hole": 0.85, "r²SCAN, half a hole": 1.25, "LAK, whole hole": 0.86}}, "run_times": ["r²SCAN ground state, with core levels and field gradients, in VASP, 2 runs (174 to 175 atoms): 617 to 685 s each on 16 vCPUs (Intel Xeon).", "r²SCAN single point with a core hole, and its absorption at that density, in VASP, 2 runs (174 to 175 atoms): 2,326 to 2,381 s each on 16 vCPUs (AMD EPYC).", "r²SCAN single point with half a core hole, and its absorption at that density, in VASP, 2 runs (174 to 175 atoms): 2,150 to 2,309 s each on 16 vCPUs (AMD EPYC, Intel Xeon).", "LAK single point with a core hole, and its absorption at that density, in VASP, 2 runs (174 to 175 atoms): 1,960 to 2,657 s each on 16 vCPUs (AMD EPYC).", "LAK ground state, with core levels and field gradients, in VASP, 2 runs (174 to 175 atoms): 746 to 862 s each on 16 vCPUs (AMD EPYC)."]}